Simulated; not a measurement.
{"formula": "Cu2CdSnSe2S2", "space_group": "C2", "property": "point defect", "of": {"defect": "S vacancy"}, "method": {"name": "HSE06 supercell at one k-point, with the atoms held where r²SCAN left them after a search in PBEsol, and corrected for its size", "program": "VASP 6.6.1, with our DFT code for the band gap and the permittivities, and pydefect 0.10.1 for the correction", "known_error": "Seven anion vacancies' levels were 0.5 eV from measured ones on average."}, "notes": ["VASP then ran HSE06 on one of the defect's structures and on the perfect cell, with the atoms held. Those are the states that were stable in r²SCAN or might become so, and the hybrid hasn't tested any other charge. The valence-band top is the perfect cell's highest level, moved by r²SCAN's step from its k-point to the true top, and the gap of 0.9 eV is HSE06's by our DFT code. These values leave out spin–orbit coupling, which hardly changes the ground state's gap.", "The remaining notes are on the crystal's structure and ground state.", "r²SCAN puts Cu's and Ag's filled d levels too high, so such a compound's gap is typically 0.6 to 1.1 eV too narrow, and can close."], "caution": "Some of these results are doubtful; see the notes after them.", "structure": {"cell": {"a": 12.514, "b": 5.706, "c": 5.722, "beta": 116.73}, "sites": [["Cu", "4c", 0.2497, 0, 0.7203], ["Cd", "2a", 0, 0.992, 0], ["Sn", "2b", 0, 0.5105, 0.5], ["Se", "4c", 0.143, 0.2598, 0.8858], ["S", "4c", 0.1374, 0.7453, 0.3945]], "relaxed_in": "r²SCAN", "starting_structure": "a calculated one from the Open Quantum Materials Database"}, "values": {"host_band_gap_eV": 0.86, "stable_charges": [0], "further_charges_may_be_stable": true, "transition_levels": []}, "ground_state": {"method": "r²SCAN", "program": "our DFT code", "energy_above_hull_meV_per_atom": 16, "magnetic_order": "none"}, "notes_on_the_results": {"notes": ["Charges from +2 to 0 were calculated, in a supercell of 48 atoms whose images lie 10.6 Å apart. There, at one mean-value k-point, away from Γ, VASP relaxed six defect structures with PBEsol, and then, with r²SCAN, the best at each charge that the defect held. A relaxation stops, often at its first step in the second functional, once it is predicted to gain under 4 meV more in the first or 8 meV in the second, and that gain is counted. One that runs out of steps may have up to 50 meV left. The size correction (after Kumagai and Oba) uses a static permittivity of 12.2 to 12.8 by axis, from our DFT code's perturbation theory with r²SCAN. That functional gives this crystal a direct gap of only 0.12 eV, so the permittivity is a rough one, from a coarse k-mesh that avoids the points of high symmetry.", "The defect is neutral at every Fermi level, with no level found in the gap. No positive state was found to be stable in the gap. No negative state was found to be stable in the gap.", "Counting from the valence-band top, the study from r²SCAN's energies, in the same gap, has no level in the gap.", "At a charge of 0, its 2 nearest Cu (at first 2.28 Å away) move about 0.75 Å outwards, its nearest Sn (at first 2.46 Å away) moves about 0.45 Å inwards, and its nearest Cd (at first 2.56 Å away) moves about 0.3 Å inwards.", "No run was made at a negative charge, since the search stops where PBEsol shows no level of the defect's own for more electrons, so such a state isn't ruled out."]}, "run_times": {"this_property": ["Our DFT code, r²SCAN single point (8 atoms, 48 k-points): 10 s on 4 vCPUs (AMD EPYC).", "Our DFT code, HSE06 single point with band energies, 2 runs (8 atoms, 75 k-points): 2.0 min (bands at 1 k-point) and 2.0 min (bands at 5 k-points) on 16 vCPUs (AMD EPYC).", "Our DFT code, HSE06 single point (8 atoms, 75 k-points): 82 s on 16 vCPUs (AMD EPYC).", "Our DFT code, r²SCAN single point with band energies (8 atoms, 5×5×5 k-mesh, bands at 4 k-points): 16 s on 4 vCPUs (AMD EPYC).", "Our DFT code, r²SCAN DFPT permittivity and Born charges with their ground state (8 atoms, 48 k-points): 2.9 min on 16 vCPUs (AMD EPYC).", "Our DFT code, r²SCAN DFPT Γ-point phonons with their ground state (8 atoms, 48 k-points): 16 min on 16 vCPUs (AMD EPYC).", "pydefect, finite-size charge corrections, 3 runs: 2 to 3 s each on 4 vCPUs (AMD EPYC), summing to 7 s.", "Its runs, timed or not, include those on the perfect crystal, and the semilocal search for the defect's structures."]}}